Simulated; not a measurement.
{"formula": "YRh", "space_group": "Pm-3m", "property": "relaxed structure and ground state", "method": {"name": "r²SCAN", "program": "VASP 6.6.1", "in_general": "The crystal is relaxed with density functional theory in VASP, a plane-wave PAW code, using r²SCAN, a meta-GGA functional, with spin. DFT starts from a learned potential's guess (PET-MAD or PET-OMat) where that lies near the starting structure, and from the starting structure too where the guess goes far. A few collinear magnetic orders are tried wherever a moment survives, and the relaxation keeps the starting symmetry unless such an order lowers it. All this is at 0 K, for perfectly ordered crystals, without zero-point energy, spin–orbit coupling, a Hubbard U or long-range dispersion forces. VASP gives the energies, forces and stresses, and our own optimiser moves the atoms and the cell, with the stress corrected for the finite cutoff."}, "values": {"volume_Å3_per_atom": 19.96, "density_g_per_cm3": 7.98, "formation_energy_eV_per_atom": -0.874, "cohesive_energy_eV_per_atom": 5.65, "band_gap_eV": 0.0, "magnetic_order": "none"}, "structure": {"cell": {"a": 3.418}, "sites": [["Y", "1a", 0, 0, 0], ["Rh", "1b", 0.5, 0.5, 0.5]], "relaxed_in": "r²SCAN", "starting_structure": "a measured one from the Crystallography Open Database", "before_relaxation": {"space_group": "Pm-3m", "cell": {"a": 3.407}, "sites": [["Y", "1a", 0, 0, 0], ["Rh", "1b", 0.5, 0.5, 0.5]]}}, "measured": ["Measured at an unlisted temperature: a = 3.407 Å (Dwight et al., Acta Crystallographica 18, 835, 1965; COD 2310893). The relaxed volume is 1.0% larger."], "notes_on_the_results": {"notes": ["Relaxed YRh: space group Pm-3m, 2 atoms in the primitive cell, 19.96 Å³ per atom, 7.98 g/cm³", "Neighbours: Y has 8 Rh at 2.96 Å and 6 Y at 3.42 Å. Rh has 8 Y at 2.96 Å and 6 Rh at 3.42 Å.", "Formation energy: −0.874 eV per atom, from hcp Y (space group P6_3/mmc, ferromagnetic in r²SCAN, unlike the real metal; the moments lower it by about 40 meV per atom) and fcc Rh (space group Fm-3m).", "Cohesive energy: 5.65 eV per atom, from free atoms. The elements' own are Y 4.13, Rh 5.42. These all leave out spin–orbit coupling, which usually lowers a free atom's energy more than a bound one's, and so would probably lower the crystal's cohesive energy by up to about 0.11 eV per atom.", "Magnetism: no moments. No lower state came from starting with parallel spins. The first, coarse run had moments, which died in the relaxation.", "Band gap (r²SCAN): none, so it is a metal. The density of states at the Fermi level, averaged over about 0.1 eV, is 0.43 per eV per atom."]}, "run_times": {"this_calculation": ["VASP, r²SCAN single point, 3 runs (2 atoms, light settings): from 25 s (11×11×11 k-mesh) to 52 s (11×11×11 k-mesh, spin-polarised) on 4 vCPUs (AMD EPYC), summing to 1.8 min.", "The learned potential PET-OMat, finite-difference Hessian to precondition DFT's relaxation, 3 runs (2 atoms): 8 to 11 s each on 4 vCPUs (Intel Xeon), summing to 29 s.", "VASP, r²SCAN relaxation, 3 runs (2 atoms, 2 steps): from 88 s (2,916 k-points) to 2.5 min (1,372 k-points, spin-polarised) on 4 vCPUs (AMD EPYC), summing to 5.9 min.", "VASP, r²SCAN single point with band energies (2 atoms, 1,024 k-points, bands at 118 k-points): 49 s on 4 vCPUs (AMD EPYC).", "Together these used 36 vCPU-minutes."]}}